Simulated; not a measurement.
{"formula": "Cu2SiS3", "space_group": "Cmc2_1", "property": "point defect", "of": {"defect": "interstitial Si"}, "method": {"name": "r²SCAN supercell at one k-point, searched from several starting structures in PBEsol, corrected for its size, and set against HSE06's band edges, with the energies of the states that are stable or nearly so from a larger supercell of 144 atoms", "program": "VASP 6.6.1, with our DFT code for the band edges and the permittivity, and pydefect 0.10.1 for the correction", "known_error": "This sort of defect wasn't checked systematically, but donors' levels deeper than 0.1 eV were 0.4 eV from measured ones on average, and anion vacancies' 0.6 eV; formation energies were 0.5 eV off for Schottky and Frenkel pairs, nearly all in halides, and a like calculation of neutral oxygen vacancies was 0.8 eV off; those tests had no larger supercell."}, "notes": ["Charges from +4 to −2 were calculated, in a supercell of 72 atoms whose images lie 10.9 Å apart. There, at one mean-value k-point, away from Γ, VASP relaxed 55 defect structures with PBEsol, and then, with r²SCAN, the best at each charge that the defect held. A relaxation stops, often at its first step in the second functional, once it is predicted to gain under 4 meV more in the first or 8 meV in the second, and that gain is counted. One that runs out of steps may have up to 50 meV left. The size correction (after Kumagai and Oba) uses a static permittivity of 9.0 to 10.6 by axis.", "The remaining notes are on the crystal's structure and ground state.", "r²SCAN puts Cu's and Ag's filled d levels too high, so such a compound's gap is typically 0.6 to 1.1 eV too narrow, and can close."], "caution": "Some of these results are doubtful; see the notes after them.", "structure": {"cell": {"a": 10.912, "b": 6.351, "c": 6.043}, "sites": [["Cu", "8b", 0.1614, 0.1638, 0], ["Si", "4a", 0, 0.3309, 0.471], ["S", "4a", 0, 0.3448, 0.8429], ["S", "8b", 0.1616, 0.177, 0.375]], "relaxed_in": "r²SCAN", "starting_structure": "a calculated one from the Materials Project"}, "values": {"host_band_gap_eV": 2.39, "stable_charges": [2, 0, -1, -2], "transition_levels": [{"charges": "+2/0", "above_valence_band_eV": 0.49, "below_conduction_band_eV": 1.9}, {"charges": "0/-1", "above_valence_band_eV": 1.33, "below_conduction_band_eV": 1.06}, {"charges": "-1/-2", "above_valence_band_eV": 1.76, "below_conduction_band_eV": 0.63}], "formation_energy_with_fermi_level_at_valence_band_top_eV": {"+2": 2.37, "+1": 3.33, "0": 3.36, "-1": 4.69, "-2": 6.45}, "formation_energy_with_fermi_level_in_mid_gap_eV": 3.36, "growth_for_these_energies": {"favours_the_defect": "most", "chemical_potentials_from_elements_at_0_K_eV": {"Si": -0.28}, "in_equilibrium_with": ["the phases into which the crystal would decompose, in its place", "solid Cu₄Si from our own calculations", "solid SiS₂ from the Materials Project"]}, "unpaired_electrons": {"+2": 0, "0": 0, "-1": 1, "-2": 0}, "capture_of_a_carrier": {"charge_before": -1, "captures": "hole", "zero_phonon_line_eV": 1.33, "relaxation_energy_eV": 0.26, "mean_phonon_energy_meV": 29, "huang_rhys_factor": 8.8, "classical_barrier_to_nonradiative_capture_eV": 1.14, "emission_peak_if_radiative_eV": 1.08, "emission_width_at_300_K_eV": 0.28}}, "ground_state": {"method": "r²SCAN", "program": "our DFT code", "energy_above_hull_meV_per_atom": 8, "magnetic_order": "none"}, "notes_on_the_results": {"notes": ["Aligned by the mean electrostatic potential, HSE06's valence-band top lies 0.74 eV below r²SCAN's, and its conduction-band bottom 0.09 eV above r²SCAN's, whose gap is 1.55 eV with the supercell's settings. Unless it is said below, a deep level stays put while those edges move, so its depth changes by that edge's shift.", "With r²SCAN, VASP also relaxed the states that are stable or nearly so in a larger supercell, of 144 atoms whose images lie 14.0 Å apart, and corrected them likewise. That changed their energies by −0.02 eV at +2, +0.07 eV at +1, −0.04 eV at 0, −0.11 eV at −1 and −0.28 eV at −2. The results include those changes, while the structures, the relaxation that follows a capture and any other state's energy are the first cell's. Counting from the valence-band top, the first cell alone gave (+2/0) at 0.50 eV; (0/−1) at 1.40 eV; (−1/−2) at 1.93 eV. A still larger cell might move (−1/−2) by up to as much again, either way.", "The level (+2/0) takes more than one electron at once (negative U), and there the charge +1 lies 0.46 eV higher.", "At a charge of +2, it has 3 Cu at 2.35 to 2.49 Å, 3 S at 2.44 Å and 1 Si at 2.84 Å. At a charge of 0, it has 1 S at 2.06 Å, 2 Si at 2.25 to 2.28 Å and 1 Cu at 2.39 Å, and one S atom has moved 1.6 Å away from it. At a charge of −1, with one unpaired electron and 56% of the atoms' spin on one Si, one Cu and one S, it has 1 S at 2.11 Å, 2 Si at 2.24 to 2.27 Å and 1 Cu at 2.37 Å, and one S atom has moved 1.5 Å away from it. At a charge of −2, it has 1 S at 2.15 Å, 2 Si at 2.24 to 2.27 Å and 1 Cu at 2.32 Å, and one S atom has moved 1.4 Å away from it.", "These energies put the crystal 8 meV per atom above its competing phases of other formulas, which is within the functional's error, so it is taken as level with them, which narrows the chemical potentials' range or fixes them. From its element at 0 K, whatever else that would form, it costs 0.28 eV less.", "At a charge of −1 the defect can capture a hole from the valence-band top, which frees 1.33 eV. The atoms then move, by 2.5 amu^½ Å in mass-weighted distance, and give 0.26 eV to phonons, so the emission peaks at 1.08 eV. Of that relaxation, 0.04 eV is the correction for the cell's size, mostly for the ions' polarisation beyond it. The motion and its forces are only those within the cell. By the forces that set off that motion, the phonons' mean energy is 29 meV, and so the Huang–Rhys factor is 8.8. That makes the band 0.20 eV wide at half its height in the cold, and 0.28 eV at 300 K. The two states' parabolas cross 1.1 eV up, which is the classical barrier to capture without light. Any error in HSE06's gap passes into these energies. Stiff modes rule the phonons' mean energy, so the Huang–Rhys factor is a lower bound. In our tests in GaN, this method's emission peaks were 0.15 to 0.9 eV too low.", "The level (+2/0) lies inside r²SCAN's own valence band, and would leave the gap if it moved with that edge to HSE06's. Each charge's spin was chosen in PBEsol, at a k-point that splits degenerate levels, so a higher one may be the true one. Only its likeliest places were calculated, so a lower one may have been missed. Only the nearest neighbours are listed, so longer bonds may be left out.", "Another form of this crystal is 2 meV per atom lower, so this one may be unstable to a distortion that this supercell can't hold."]}, "run_times": {"this_property": ["Our DFT code, r²SCAN single point (12 atoms, 48 k-points): 7 s on 4 vCPUs (AMD EPYC).", "Our DFT code, HSE06 single point with band energies (12 atoms, 60 k-points, bands at 7 k-points): 1.8 min on 16 vCPUs (AMD EPYC).", "Our DFT code, r²SCAN single point with band energies (12 atoms, 90 k-points, bands at 4 k-points): 15 s on 4 vCPUs (AMD EPYC).", "Our DFT code, r²SCAN DFPT Γ-point phonons, permittivity and Born charges with their ground state (12 atoms, 72 k-points, further k-points of its own for the field's response): 42 s on 16 vCPUs (AMD EPYC).", "pydefect, finite-size charge corrections, 52 runs: 2 to 3 s each on 4 vCPUs, summing to 2.0 min.", "Its runs, timed or not, include those on the perfect crystal, and any on an element, but not those behind its hull of competing phases."]}}